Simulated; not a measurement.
{"material": "amorphous SiO₂/largely crystalline HfO₂ with an oxide layer of 75% Tm and 25% C", "family": "dipole layers between amorphous silica and largely crystalline hafnia", "design": {"dopant": "Tm", "codopant": "C", "share": 25}, "added_cations_1e14_per_cm2": {"C": 1.81, "Tm": 5.44}, "method": "Learned potentials made this structure. NEP89 quenched the two films, and PET-MAD relaxed them, and then, with every mass set to 25 u, melted the middle of the stack at 5000 K, held it at 3200 K for 4.5 ps, cooled it to 1400 K in 9 ps and then to 100 K, and relaxed it. r²SCAN in our DFT code at 500 eV (PAW, Γ point, dipole correction) then relaxed it for up to 12 steps, towards 0.12 eV/Å. Atoms tagged 0 stayed where the potentials put them, and those tagged 2 moved as one body. The undoped stacks' and crystalline oxides' values were calculated beforehand in our DFT code, with the same PAW files. A threshold shift is the vacuum step of a blank, which is the same stack with a layer of HfO₂, less this stack's. The learned potential is poor for open 4f shells, so it melted Lu in place of Tm, and only the DFT relaxation tells the two apart. There Tm is trivalent, with its 4f electrons held in the core, so their levels are left out of the gap. In trials with C alone, no chain of bonds joined the silica to the hafnia in 12 of 16 cells. The shift of such a cell is that of two separate faces with the oxide between them, and not of a bonded gate stack. About half of the carbon was free CO₂.", "check_against_measurements": "This method missed its check: for six elements, differences between mean shifts were 0.32 V off, where 0.25 was allowed and predicting no change gives 0.44. That supports a large change's direction, and not its size. The other quantities are unchecked. No measured shift was compared for C. No measured shift was compared for Tm.", "limits": "There is no silicon channel, gate metal or fixed charge, and the layer was put at the interface by hand. The potentials have no explicit long-range electrostatics. PET-MAD's energies favour large dipoles more than r²SCAN's do, so it probably exaggerates differences between layers. The slab's free faces can set its gap. The melt's height is fixed by an assumed volume for each oxide, which the added thickness mostly repeats.", "note": "This is one small glass. Its step scatters from glass to glass by 0.6 to 1.2 V, depending on the layer, so only the mean of many is a prediction. A state's shares are as our DFT code divides it among the atoms, and another division would give other shares.", "caution": "Some of these results are doubtful; see the notes after them.", "zero_of_the_shifts": "The blank only adds HfO₂ to HfO₂, which should shift nothing, yet its vacuum step lies 0.26 ± 0.05 V from that of the stack with no layer, for an unknown cause. So the zero of these shifts is unsure by about that much, and those from the blank were mostly more negative than the measured ones.", "threshold_shift_of_all_cells_V": {"mean": -0.318, "standard_error": 0.092, "cells": 124, "mean_from_the_stack_with_no_layer": -0.047}, "r2SCAN": {"vacuum_step_hafnia_less_silica_eV": -1.193, "slab_gap_eV": 4.179, "highest_filled_state_shares": {"Si": 0.0, "O": 0.96, "Hf": 0.01, "C": 0.01, "Tm": 0.02}, "lowest_empty_state_shares": {"Si": 0.0, "O": 0.47, "Hf": 0.43, "C": 0.0, "Tm": 0.1}, "threshold_shift_V": -0.35, "largest_force_left_eV_per_angstrom": 0.828, "dopants": {"C": {"effective_coordination_number": 2.48, "oxygen_bond_angstrom": 1.226, "share_of_its_oxygens_on_Si": 0.0, "share_of_its_oxygens_on_Hf": 0.2}, "Tm": {"effective_coordination_number": 4.81, "oxygen_bond_angstrom": 2.183, "share_of_its_oxygens_on_Si": 0.31, "share_of_its_oxygens_on_Hf": 0.65}}, "Si_O_Si_bridges": 44, "oxygens_on_one_Si": 8, "O_O_bonds": 0}, "structure_from_the_learned_potentials": {"cell_angstrom": [10.5, 10.5, 29.0], "elements": "Si O Si Si Si O O O O Si O O Si O O O O O Si O O Si O O Si Si O Si O Si O O O O Si O O Si O Si O O O Si Si O Si Si Si O Si O O O Si O O O O O O O O Si O O O O O Si O O Hf O Hf O O O O O O Hf O O O Hf Hf O Hf O O Hf Hf Hf O O Hf O Hf O O Hf Hf Hf O Hf O O O Hf O O Hf Hf Hf O O O O O O Hf O O Hf O O O O O O O O O O Hf O O Hf Hf O O O O O O C Tm O O O O O O O Tm Tm O O O O Tm C Tm Tm", "tags": "000010011100010000011100110110011101101110000110110000111001101111001000221212122212212122222111211121122122221122122121122111222221111112111111111111111111111111111", "positions_angstrom": [[8.664, 9.329, 6.004], [10.185, 8.838, 5.944], [7.684, 6.596, 5.858], [7.259, 2.282, 8.283], [8.233, 6.458, 11.186], [2.057, 10.131, 5.926], [5.978, 1.662, 7.49], [2.166, 6.297, 11.086], [4.421, 7.505, 11.646], [2.794, 2.388, 8.861], [9.453, 3.037, 5.011], [3.985, 9.291, 7.401], [4.941, 5.082, 6.031], [9.946, 10.291, 9.086], [10.035, 4.465, 7.26], [1.264, 8.725, 7.989], [8.048, 9.364, 7.524], [1.68, 3.224, 8.057], [7.469, 8.053, 8.324], [3.145, 9.696, 12.42], [3.537, 7.32, 9.151], [1.632, 10.113, 12.079], [6.226, 5.941, 5.514], [8.746, 0.332, 5.394], [5.19, 4.357, 8.969], [3.71, 6.532, 10.56], [8.416, 2.32, 7.168], [9.244, 0.885, 10.099], [4.216, 3.098, 8.951], [5.539, 1.998, 5.944], [4.389, 0.881, 5.673], [9.906, 6.408, 11.651], [0.133, 7.72, 9.832], [7.818, 1.363, 9.476], [3.386, 0.126, 6.715], [2.307, 2.327, 10.391], [0.428, 5.068, 9.639], [2.026, 5.938, 5.878], [8.966, 0.153, 11.474], [4.458, 9.16, 11.631], [6.702, 3.719, 8.885], [6.88, 1.986, 5.021], [7.811, 8.13, 5.256], [4.512, 8.522, 8.702], [0.859, 4.606, 8.174], [10.235, 2.134, 10.329], [0.991, 2.399, 11.356], [1.22, 8.806, 6.368], [0.631, 6.379, 10.557], [4.712, 5.272, 10.254], [9.922, 4.499, 5.631], [8.8, 5.603, 5.235], [1.813, 5.718, 7.479], [5.887, 7.891, 8.183], [10.014, 9.822, 14.147], [0.651, 3.676, 12.24], [5.701, 9.806, 12.352], [4.932, 5.23, 7.634], [3.539, 5.602, 5.412], [1.545, 9.764, 10.496], [1.299, 1.154, 12.357], [0.9, 5.006, 5.114], [4.632, 9.497, 10.007], [0.586, 9.181, 9.348], [7.857, 7.692, 9.982], [7.548, 7.162, 12.489], [4.967, 3.49, 5.72], [1.839, 7.519, 5.625], [0.57, 9.306, 13.006], [8.409, 1.913, 5.597], [7.998, 6.759, 7.472], [3.024, 1.074, 7.958], [6.184, 5.128, 22.464], [7.296, 3.378, 22.173], [2.268, 1.784, 18.641], [10.017, 10.376, 21.976], [1.078, 3.598, 18.221], [7.626, 1.629, 23.987], [8.008, 4.904, 11.289], [4.818, 1.625, 23.939], [10.016, 3.371, 21.971], [3.52, 10.375, 23.562], [10.421, 9.849, 18.172], [2.048, 10.374, 22.17], [7.297, 10.38, 22.174], [10.104, 0.679, 16.577], [0.932, 1.625, 22.452], [9.414, 2.148, 17.909], [0.934, 8.625, 22.455], [2.376, 8.626, 23.985], [2.375, 1.628, 23.978], [8.772, 3.375, 23.56], [0.934, 5.124, 22.453], [10.068, 3.309, 19.657], [0.796, 1.532, 20.178], [5.946, 8.001, 15.085], [6.185, 8.629, 22.462], [7.076, 5.399, 15.514], [4.906, 6.822, 19.763], [8.88, 4.898, 19.461], [4.768, 10.378, 21.979], [9.869, 6.702, 19.86], [7.706, 7.291, 14.646], [8.771, 10.378, 23.562], [7.628, 5.126, 23.989], [7.564, 1.567, 18.516], [10.07, 1.626, 23.932], [4.818, 5.127, 23.938], [2.046, 6.875, 22.171], [6.182, 1.628, 22.463], [5.631, 8.652, 20.302], [2.963, 7.088, 19.508], [3.52, 6.874, 23.563], [3.518, 3.375, 23.562], [9.776, 10.476, 19.954], [10.015, 6.874, 21.972], [4.818, 8.625, 23.935], [0.352, 8.591, 20.332], [2.375, 5.125, 23.984], [2.448, 7.898, 16.626], [5.992, 1.578, 20.267], [8.774, 6.876, 23.563], [7.628, 8.632, 23.989], [7.985, 0.199, 16.989], [4.826, 10.457, 19.66], [0.801, 5.119, 20.369], [4.767, 6.876, 21.978], [10.07, 5.124, 23.928], [4.767, 3.376, 21.98], [2.047, 3.377, 22.167], [10.07, 8.621, 23.931], [5.466, 9.772, 17.837], [8.206, 7.387, 19.091], [6.024, 5.183, 20.302], [2.872, 10.296, 19.338], [2.239, 5.135, 18.871], [5.845, 7.204, 17.926], [7.296, 6.879, 22.179], [7.398, 8.851, 17.866], [4.967, 3.413, 19.638], [0.564, 6.64, 18.202], [8.318, 3.762, 14.591], [7.873, 10.088, 19.424], [4.27, 1.765, 18.494], [1.51, 1.148, 16.965], [9.88, 0.871, 14.572], [4.07, 2.192, 15.13], [7.303, 5.399, 18.062], [6.59, 3.332, 18.271], [2.958, 3.468, 19.825], [0.062, 9.248, 15.585], [8.714, 1.831, 20.192], [3.601, 3.181, 15.508], [4.539, 1.201, 14.751], [9.621, 6.253, 14.472], [4.528, 8.287, 16.502], [9.459, 4.598, 12.954], [8.743, 4.524, 16.653], [8.475, 7.734, 16.493], [4.249, 5.103, 18.498], [8.558, 9.107, 13.893], [0.134, 7.224, 16.092], [8.085, 4.527, 15.565], [1.752, 8.633, 18.523], [7.588, 9.277, 11.999]]}, "structure_after_r2SCAN": {"cell_angstrom": [10.5, 10.5, 29.0], "elements": "Si O Si Si Si O O O O Si O O Si O O O O O Si O O Si O O Si Si O Si O Si O O O O Si O O Si O Si O O O Si Si O Si Si Si O Si O O O Si O O O O O O O O Si O O O O O Si O O Hf O Hf O O O O O O Hf O O O Hf Hf O Hf O O Hf Hf Hf O O Hf O Hf O O Hf Hf Hf O Hf O O O Hf O O Hf Hf Hf O O O O O O Hf O O Hf O O O O O O O O O O Hf O O Hf Hf O O O O O O C Tm O O O O O O O Tm Tm O O O O Tm C Tm Tm", "tags": "000010011100010000011100110110011101101110000110110000111001101111001000221212122212212122222111211121122122221122122121122111222221111112111111111111111111111111111", "positions_angstrom": [[8.664, 9.329, 6.004], [10.185, 8.838, 5.944], [7.684, 6.596, 5.858], [7.259, 2.282, 8.283], [8.237, 6.23, 11.027], [2.057, 10.131, 5.926], [5.978, 1.662, 7.49], [2.175, 6.33, 11.1], [4.448, 7.503, 11.651], [2.773, 2.359, 8.86], [9.453, 3.037, 5.011], [3.985, 9.291, 7.401], [4.941, 5.082, 6.031], [10.098, 10.43, 9.142], [10.035, 4.465, 7.26], [1.264, 8.725, 7.989], [8.048, 9.364, 7.524], [1.68, 3.224, 8.057], [7.469, 8.053, 8.324], [3.346, 9.784, 12.403], [3.528, 7.339, 9.164], [1.797, 9.955, 12.039], [6.226, 5.941, 5.514], [8.746, 0.332, 5.394], [5.167, 4.358, 8.973], [3.717, 6.546, 10.57], [8.416, 2.32, 7.168], [9.204, 0.844, 10.197], [4.152, 3.127, 9.042], [5.539, 1.998, 5.944], [4.389, 0.881, 5.673], [9.876, 6.275, 11.597], [0.135, 7.798, 9.916], [7.852, 1.398, 9.492], [3.386, 0.126, 6.715], [2.237, 2.035, 10.33], [0.473, 5.103, 9.634], [2.026, 5.938, 5.878], [8.87, -0.097, 11.423], [4.614, 9.145, 11.622], [6.658, 3.702, 8.846], [6.88, 1.986, 5.021], [7.811, 8.13, 5.256], [4.512, 8.522, 8.702], [0.859, 4.606, 8.174], [10.087, 2.133, 10.744], [1.102, 2.206, 11.462], [1.22, 8.806, 6.368], [0.642, 6.418, 10.569], [4.726, 5.298, 10.252], [9.922, 4.499, 5.631], [8.8, 5.603, 5.235], [1.813, 5.718, 7.479], [5.887, 7.891, 8.183], [10.402, 8.929, 14.092], [1.041, 3.557, 12.269], [5.888, 9.657, 12.391], [4.932, 5.23, 7.634], [3.539, 5.602, 5.412], [1.751, 9.707, 10.439], [1.288, 0.924, 12.432], [0.9, 5.006, 5.114], [4.734, 9.487, 10.004], [0.659, 9.221, 9.365], [7.864, 7.6, 9.965], [7.48, 6.693, 12.392], [4.967, 3.49, 5.72], [1.839, 7.519, 5.625], [0.862, 8.872, 12.794], [8.409, 1.913, 5.597], [7.998, 6.759, 7.472], [3.024, 1.074, 7.958], [6.389, 3.644, 22.425], [7.5, 1.894, 22.135], [2.511, 0.343, 18.706], [10.222, 8.891, 21.937], [1.325, 2.138, 18.202], [7.831, 0.145, 23.949], [8.137, 4.685, 10.816], [5.022, 0.141, 23.901], [10.221, 1.887, 21.933], [3.724, 8.891, 23.524], [10.646, 8.409, 18.127], [2.252, 8.89, 22.132], [7.502, 8.896, 22.135], [10.365, -0.616, 16.646], [1.137, 0.141, 22.414], [9.598, 0.843, 17.871], [1.139, 7.141, 22.416], [2.58, 7.142, 23.946], [2.58, 0.144, 23.94], [8.976, 1.891, 23.522], [1.139, 3.64, 22.415], [10.285, 1.856, 19.619], [1.015, 0.052, 20.16], [6.535, 7.246, 15.458], [6.39, 7.145, 22.423], [7.278, 4.527, 14.952], [5.143, 5.365, 19.7], [9.1, 3.432, 19.315], [4.973, 8.894, 21.941], [10.089, 5.237, 19.752], [8.077, 6.448, 14.5], [8.976, 8.893, 23.524], [7.833, 3.642, 23.951], [7.756, 0.126, 18.487], [10.274, 0.142, 23.893], [5.023, 3.643, 23.899], [2.251, 5.391, 22.133], [6.386, 0.144, 22.424], [5.859, 7.168, 20.29], [3.194, 5.634, 19.475], [3.725, 5.39, 23.525], [3.722, 1.891, 23.524], [9.953, 8.972, 19.92], [10.219, 5.39, 21.933], [5.023, 7.141, 23.896], [0.542, 7.106, 20.286], [2.58, 3.641, 23.945], [2.661, 6.619, 16.585], [6.252, 0.122, 20.255], [8.979, 5.392, 23.524], [7.833, 7.148, 23.95], [8.259, -1.152, 16.947], [5.074, 8.998, 19.696], [0.993, 3.665, 20.315], [4.972, 5.392, 21.94], [10.274, 3.639, 23.89], [4.972, 1.891, 21.941], [2.252, 1.893, 22.128], [10.275, 7.136, 23.892], [5.732, 8.414, 17.886], [8.465, 5.898, 18.858], [6.239, 3.728, 20.265], [3.124, 8.831, 19.358], [2.459, 3.698, 18.827], [6.053, 5.789, 17.854], [7.501, 5.395, 22.14], [7.643, 7.428, 17.684], [5.193, 1.967, 19.62], [0.822, 5.216, 18.125], [8.485, 2.932, 13.949], [8.087, 8.585, 19.34], [4.504, 0.304, 18.535], [1.798, -0.317, 17.033], [10.221, -0.114, 14.73], [4.207, -0.125, 15.485], [7.507, 3.93, 17.951], [6.792, 1.883, 18.244], [3.188, 2.06, 19.823], [0.503, 8.11, 15.351], [8.953, 0.338, 20.133], [3.974, 0.995, 15.618], [4.465, -1.258, 15.322], [9.876, 5.387, 14.197], [4.766, 7.086, 16.51], [9.551, 4.079, 12.457], [8.55, 3.173, 16.184], [8.942, 6.584, 16.354], [4.471, 3.644, 18.436], [8.937, 8.284, 13.792], [0.494, 6.078, 15.91], [8.117, 3.508, 15.014], [1.984, 7.203, 18.539], [7.726, 8.905, 12.125]]}, "notes_on_the_results": {"known_limit": "Where our DFT code holds a lanthanide's 4f shell in the core, it uses pslibrary's PAW files with an added f projector. That projector was set by agreement with VASP, so a repeat in VASP isn't wholly independent. "}, "run_times": ["melt and quench of 2 cells with the learned potential PET-MAD, 64 runs (165 atoms): 2,733 to 6,020 s each on 4 vCPUs (AMD EPYC).", "r²SCAN relaxation in our DFT code, 126 runs (165 atoms): 150 to 1,183 s each on 16 vCPUs (AMD EPYC, Intel Xeon).", "HSE06 single point in our DFT code, 4 runs (165 atoms): 540 to 1,807 s each on 16 vCPUs (AMD EPYC, Intel Xeon)."]}